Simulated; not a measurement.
{"formula": "BaTbMn2O6", "space_group": "Cmmm", "property": "Bader charges", "method": {"name": "r²SCAN+U (U = 1.7 eV on Mn), with Bader's analysis of the density", "program": "our DFT code", "known_error": "In our tests on ten compounds of lanthanides with 4f in the core, our DFT code's charge on the lanthanide was 0.03 to 0.08 e higher than VASP's, and no other element's differed by more."}, "notes": ["Sites are numbered by element in the order of the structure's list, and are given only where an element's atoms differ by 0.05 e or more.", "A Bader charge is not an oxidation state: in a salt it's usually smaller, and in an alloy it also counts how the atoms share the space.", "Our own script averages the atoms' charges, and gives any maximum of the density on a bond between two like atoms of a non-metal or metalloid to those atoms.", "Electrons between the atoms, as in an electride, count as an atom's unless the density has a maximum there.", "The remaining notes are on the crystal's structure and ground state.", "Tb is calculated as trivalent, with its 4f electrons held in the core, so their moment and levels are left out. Its PAW file is pslibrary's, regenerated with an added f projector that was set by agreement with VASP.", "r²SCAN+U can choose the wrong magnetic order, or give one to a crystal that really has none."], "caution": "The crystal's structure or ground state is in some doubt; see the notes after the results.", "values": {"mean_charges_e": {"Ba": 1.56, "Tb": 2.23, "Mn": 1.89, "O": -1.26}, "charges_of_unlike_sites_e": {"O1": -1.3, "O2": -1.2, "O3": -1.25, "O4": -1.27, "O5": -1.28}, "mean_basin_volumes_Å3": {"Ba": 20.1, "Tb": 13.5, "Mn": 7.0, "O": 11.3}}, "structure": {"cell": {"a": 7.707, "b": 7.829, "c": 7.676}, "sites": [["Ba", "4i", 0, 0.2467, 0], ["Tb", "4j", 0, 0.2368, 0.5], ["Mn", "8o", 0.2507, 0, 0.2581], ["O", "4g", 0.2703, 0, 0], ["O", "4h", 0.1947, 0, 0.5], ["O", "4k", 0, 0, 0.2402], ["O", "4l", 0, 0.5, 0.3099], ["O", "8m", 0.25, 0.25, 0.2843]], "relaxed_in": "r²SCAN+U (U = 1.7 eV on Mn)", "starting_structure": "a calculated one from the Materials Project"}, "ground_state": {"method": "r²SCAN+U", "program": "our DFT code", "energy_above_hull_meV_per_atom": 50, "magnetic_order_without_4f_moments": "ferromagnetic"}, "notes_on_the_results": {"notes": ["The remaining notes are on the crystal's structure and ground state.", "The crystal comes out as a metal with its U, which suits insulators: a U favours moments, and an order of charges or orbitals that would open a gap can be missed."]}, "run_times": {"this_property": ["Our DFT code, r²SCAN+U single point with Bader charges (20 atoms, 400 k-points, spin-polarised): 65 s on 16 vCPUs (AMD EPYC)."]}}